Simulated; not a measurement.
{"formula": "Ag12Ga3Sn", "space_group": "P4/mmm", "property": "plasma frequency and Fermi velocity", "method": {"name": "r²SCAN", "program": "The DFT code and BoltzTraP2 26.3.1", "known_error": "In our tests on 28 metals, its plasma frequencies missed the measured ones by 13% in the median and were mostly too high, most of all in the magnets Fe and FeSn, at 1.7 and 2.6 times the measured."}, "notes": ["BoltzTraP2 interpolated the bands from 1224 irreducible k-points. The sums over the Fermi surface are at 300 K, without spin–orbit coupling. The plasma frequency is Drude's, unscreened. All electrons are taken to have one mean free path λ, which isn't calculated. Correlations that make electrons heavier are left out.", "The remaining notes are on the crystal's structure and ground state.", "r²SCAN puts grey tin, the reference for Sn, about 0.1 eV per atom too far below white tin, the metal (against the real difference in Mehl et al., arXiv:2010.07168). So a metal's formation energy can be about 0.1 eV too high for each Sn atom, as our fit to measured intermetallics also finds, with a wide scatter. That changes its energy above the hull only where elemental Sn is a competing phase."], "structure": {"cell": {"a": 4.133, "c": 16.342}, "sites": [["Ag", "1a", 0, 0, 0], ["Ag", "1b", 0, 0, 0.5], ["Ag", "2g", 0, 0, 0.2448], ["Ag", "4i", 0, 0.5, 0.1224], ["Ag", "4i", 0, 0.5, 0.3672], ["Ga", "1c", 0.5, 0.5, 0], ["Ga", "2h", 0.5, 0.5, 0.2459], ["Sn", "1d", 0.5, 0.5, 0.5]], "relaxed_in": "r²SCAN", "starting_structure": "a calculated one from the Alexandria database"}, "values": {"plasma_frequency_eV": 7.2, "rms_fermi_velocity_1e5_m_per_s": 10.8, "resistivity_times_mean_free_path_1e-16_ohm_m2": 10.7, "lowest_plasma_frequency_eV": 6.97, "highest_plasma_frequency_eV": 7.31, "resistivity_times_mean_free_path_along_best_axis_1e-16_ohm_m2": 10.4, "resistivity_times_mean_free_path_along_worst_axis_1e-16_ohm_m2": 11.6}, "ground_state": {"method": "r²SCAN", "program": "dft", "energy_above_hull_meV_per_atom": 45, "magnetic_order": "none"}, "notes_on_the_results": {"notes": ["The plasma frequency is 7.31 eV in the ab plane and 6.97 along c, with a root mean square of 7.20. On their own k-mesh, these sums have 0.30 states per eV and atom at the Fermi level.", "The resistivity times λ is 10.4 × 10⁻¹⁶ Ω m² in the ab plane and 11.6 along c, with a harmonic mean of 10.7."]}, "run_times": {"this_property": ["r²SCAN single point with band energies, 10 runs (16 atoms, 196 k-points): from 13 s (bands at 40 k-points) to 3.7 min (bands at 507 k-points) on 16 vCPUs (Intel Xeon), summing to 11 min.", "BoltzTraP2, band interpolation and Boltzmann transport, 5 runs (16 atoms, 10 bands): from 14 s (40 irreducible k-points) to 31 s (1,224 irreducible k-points) on 4 vCPUs (Intel Xeon), summing to 1.7 min.", "Together these used 3.0 vCPU-hours."]}}